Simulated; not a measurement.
{"formula": "PmBiO4", "space_group": "C2/c", "property": "electric field gradients and quadrupole couplings", "method": {"name": "r²SCAN", "program": "our DFT code", "known_error": "In our tests on 74 crystals, 83 quadrupole couplings of various elements lay typically 10% from the measured ones, and within 25% four times in five, though small ones can be far off."}, "notes": ["The gradients are for atoms at rest. Vzz is the tensor's principal value of largest size. A coupling is the size of eQVzz/h, for the isotope's tabulated quadrupole moment Q (Stone, IAEA, INDC(NDS)-0833, 2021, and for Bi arXiv:2503.19488). A site's number counts its element's sites in the structure's order. The gradients are calculated with harder PAW data than usual, which can change the gradients at elements other than Bi by about a tenth.", "Spin–orbit coupling is left out, which can move the gradients at and beside Bi. In our tests it moved some heavy elements' by next to nothing, and Bi's in Bi₂Se₃ by over half.", "Any hyperfine field from the 4f moments of Pm is left out.", "The remaining notes are on the crystal's structure and ground state.", "Pm is calculated as trivalent, with its 4f electrons held in the core, so their moment and levels are left out. Its PAW file is pslibrary's, regenerated with an added f projector that was set by agreement with VASP.", "The gap in r²SCAN is typically 20 to 30% too narrow, by our tests.", "The ground state's values with spin–orbit coupling are our DFT code's without it, plus the changes that VASP finds in r²SCAN, since our DFT code can't add it with our PAW files that hold 4f electrons in the core."], "values": {"sites": {"Pm": {"Vzz_1e21_V_per_m2": null}, "Bi": {"Vzz_1e21_V_per_m2": -18.2, "asymmetry": 0.12, "Vzz_axis": "at 47° to its shortest bond (to O)", "isotope": "209Bi", "quadrupole_coupling_size_MHz": 186, "highest_NQR_line_MHz": 30.9}, "O1": {"Vzz_1e21_V_per_m2": 13.3, "asymmetry": 0.1, "isotope": "17O", "quadrupole_coupling_size_MHz": 8.22, "highest_NQR_line_MHz": 2.46}, "O2": {"Vzz_1e21_V_per_m2": 9.57, "asymmetry": 0.77, "isotope": "17O", "quadrupole_coupling_size_MHz": 5.93, "highest_NQR_line_MHz": 1.63}}}, "structure": {"cell": {"a": 7.336, "b": 11.347, "c": 5.301, "beta": 130.31}, "sites": [["Pm", "4e", 0, 0.1357, 0.25], ["Bi", "4e", 0, 0.6005, 0.25], ["O", "8f", 0.1668, 0.2846, 0.666], ["O", "8f", 0.2399, 0.4718, 0.2248]], "relaxed_in": "r²SCAN", "starting_structure": "a calculated one from the Open Quantum Materials Database"}, "ground_state": {"method": "r²SCAN", "program": "our DFT code", "energy_above_hull_meV_per_atom": 8, "magnetic_order_without_4f_moments": "none"}, "notes_on_the_results": {"notes": ["In 10²¹ V/m², Vzz comes out as −8.67 (asymmetry 0.29) at Pm. That isn't given as a value, since the 4f electrons are frozen as a round shell, which leaves out their own gradient.", "By Löwdin's projections, Bi's p orbital along the axis of Vzz holds 0.57 electrons, and the two across it 0.55 each on average. These counts move charge from anions to cations, so they compare only between sites with like neighbours, and to about 0.03 electron. In our tests an imbalance of under 0.2 electron followed the gradient poorly.", "The remaining notes are on the crystal's structure and ground state.", "The crystal lies 8 meV per atom above another structure of this formula, one built by analogy with a form of PrBiO₄, in space group P2_1/c."]}, "run_times": {"this_property": ["Our DFT code, r²SCAN single point with electric field gradients (12 atoms, 224 k-points, 800 eV cutoff): 38 s on 4 vCPUs (Intel Xeon).", "Our DFT code, r²SCAN single point (12 atoms, 224 k-points): 22 s on 4 vCPUs (Intel Xeon).", "Together these used 4.0 vCPU-minutes."]}}